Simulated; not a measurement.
{"material": "amorphous Y₀.₇Ta₀.₃O₁.₈ on 4H-SiC", "family": "amorphous insulators on GaN and silicon carbide", "design": {"channel": "4H-SiC", "host": "Y", "guest": "Ta", "share": 0.3, "nitrogen": 0}, "what": "one periodic stack of partly crystallised Y₀.₇Ta₀.₃O₁.₈ and 4H-SiC(0001), with two interfaces", "formula": "Ta10Y24C120H24O73Si120", "method": "Quenched from the melt with the learned potential PET-MAD, and partly relaxed in r²SCAN with the channel's inner planes held. The barriers use this stack's line-up, HSE06 edges for the channel, and dielectric-dependent PBE0 edges for the vibrating glass. The channel is two mirrored halves, whose backs are capped with hydrogen and face each other across a gap.", "check_against_measurements": {"summary": "Barriers for holes were compared with 18 photoemission values from three groups, mostly of simple oxides on GaN. A change of insulator within one group's values was 0.63 eV off, against 1.03 eV for predicting no change, but among the metal oxides alone it was hardly better than predicting no change. Barriers for electrons failed the same check (1.6 eV off, no better than no change), and oxynitrides, the interface's own dipole and the other properties are unchecked.", "properties": {"barrier for holes": {"bar": "missed, with an error in a change of 0.63 eV, where 0.5 was allowed and predicting no change gives 1.03", "least_change_taken_as_resolved": "0.65 eV"}}, "failed": {"barrier for electrons": "an error in a change of 1.63 eV, against a bar of 0.50 and 1.60 for predicting no change"}}, "known_limit": "Against 12 measured cases on GaN and SiC, ten of this method's conduction edges were within about 0.8 eV, as often high as low. MgO's was about 3 eV too low, and that of an oxide of Al and Ti 1.5 eV too high. So a change in the barrier for electrons between insulators was no better than predicting none.", "caveats": ["By our own rule, a cell is partly crystallised if its cations' strongest Bragg peak is over half a perfect crystal's. Glassy ones have 0.15 to 0.4 of it, and some lie between.", "The hybrid's gaps of these glasses can miss those of real films by about 2 eV either way. Silica's is 9.9 eV against a measured 8.9 (Afanas'ev and Stesmans, 2000), and MgO's barriers on GaN are 2.3 eV for holes and 0.1 for electrons, against a measured 1.2 and 2.8 (Supardan and colleagues, 2019)."], "quench_ps": 13.8, "partly_crystallised": true, "strongest_bragg_peak_of_the_cations": 0.533, "barriers_ev": {"electrons": 0.285, "holes": 2.452}, "r2scan_gap_at_one_k_point_ev": 2.424, "largest_force_left_ev_angstrom": 0.083, "structure_from_learned_potential": {"lattice_angstrom": [[9.228, 5.328, 0.0], [-9.228, 5.328, 0.0], [0.0, 0.0, 45.307]], "sites_fractional": [["Si", 0.0023, 0.5012, 0.605], ["Si", 0.1677, 0.8341, 0.6057], ["Si", 0.0017, 0.9981, 0.6048], ["Si", 0.1709, 0.3341, 0.6046], ["Si", 0.3347, 0.6672, 0.6044], ["Si", 0.3356, 0.1686, 0.6045], ["Si", 0.5033, 0.4987, 0.6055], ["Si", 0.6724, 0.8357, 0.6064], ["Si", 0.5028, 0.9971, 0.6063], ["Si", 0.6652, 0.3315, 0.6058], ["Si", 0.8322, 0.6645, 0.6052], ["Si", 0.8404, 0.1654, 0.6051], ["C", 0.1677, 0.6672, 0.5912], ["C", 0.3361, 0.9994, 0.5915], ["C", 0.1669, 0.1666, 0.5912], ["C", 0.3365, 0.5004, 0.5913], ["C", 0.5032, 0.8322, 0.5917], ["C", 0.5028, 0.334, 0.5905], ["C", 0.6672, 0.6673, 0.5915], ["C", 0.8363, 0.9995, 0.5908], ["C", 0.6704, 0.1659, 0.5925], ["C", 0.834, 0.4974, 0.5917], ["C", 0.001, 0.832, 0.5912], ["C", 0.0036, 0.3348, 0.5913], ["Si", 0.1666, 0.667, 0.5494], ["Si", 0.3339, 0.9997, 0.5498], ["Si", 0.1664, 0.1666, 0.5494], ["Si", 0.3341, 0.5001, 0.5494], ["Si", 0.5007, 0.8332, 0.5497], ["Si", 0.5008, 0.3336, 0.5493], ["Si", 0.6665, 0.6669, 0.5497], ["Si", 0.8335, 0.9996, 0.5493], ["Si", 0.667, 0.1665, 0.55], ["Si", 0.8333, 0.4993, 0.5497], ["Si", 0.0002, 0.8332, 0.5495], ["Si", 0.0004, 0.3336, 0.5494], ["C", 0.1667, 0.5, 0.5355], ["C", 0.3333, 0.8333, 0.5355], ["C", 0.1667, 1.0, 0.5355], ["C", 0.3333, 0.3333, 0.5355], ["C", 0.5, 0.6667, 0.5355], ["C", 0.5, 0.1667, 0.5355], ["C", 0.6667, 0.5, 0.5355], ["C", 0.8333, 0.8333, 0.5355], ["C", 0.6667, 1.0, 0.5355], ["C", 0.8333, 0.3333, 0.5355], ["C", 0.0, 0.6667, 0.5355], ["C", 0.0, 0.1667, 0.5355], ["Si", 0.1667, 0.5, 0.4937], ["Si", 0.3333, 0.8333, 0.4937], ["Si", 0.1667, 1.0, 0.4937], ["Si", 0.3333, 0.3333, 0.4937], ["Si", 0.5, 0.6667, 0.4937], ["Si", 0.5, 0.1667, 0.4937], ["Si", 0.6667, 0.5, 0.4937], ["Si", 0.8333, 0.8333, 0.4937], ["Si", 0.6667, 1.0, 0.4937], ["Si", 0.8333, 0.3333, 0.4937], ["Si", 0.0, 0.6667, 0.4937], ["Si", 0.0, 0.1667, 0.4937], ["C", 0.1667, 0.6667, 0.4798], ["C", 0.3333, 0.0, 0.4798], ["C", 0.1667, 0.1667, 0.4798], ["C", 0.3333, 0.5, 0.4798], ["C", 0.5, 0.8333, 0.4798], ["C", 0.5, 0.3333, 0.4798], ["C", 0.6667, 0.6667, 0.4798], ["C", 0.8333, 0.0, 0.4798], ["C", 0.6667, 0.1667, 0.4798], ["C", 0.8333, 0.5, 0.4798], ["C", 0.0, 0.8333, 0.4798], ["C", 0.0, 0.3333, 0.4798], ["Si", 0.1667, 0.6667, 0.4381], ["Si", 0.3333, 0.0, 0.4381], ["Si", 0.1667, 0.1667, 0.4381], ["Si", 0.3333, 0.5, 0.4381], ["Si", 0.5, 0.8333, 0.4381], ["Si", 0.5, 0.3333, 0.4381], ["Si", 0.6667, 0.6667, 0.4381], ["Si", 0.8333, 0.0, 0.4381], ["Si", 0.6667, 0.1667, 0.4381], ["Si", 0.8333, 0.5, 0.4381], ["Si", 0.0, 0.8333, 0.4381], ["Si", 0.0, 0.3333, 0.4381], ["C", 1.0, 0.5, 0.4244], ["C", 0.1667, 0.8333, 0.4244], ["C", 0.0, 0.0, 0.4244], ["C", 0.1667, 0.3333, 0.4244], ["C", 0.3333, 0.6667, 0.4244], ["C", 0.3333, 0.1667, 0.4244], ["C", 0.5, 0.5, 0.4244], ["C", 0.6667, 0.8333, 0.4244], ["C", 0.5, 1.0, 0.4244], ["C", 0.6667, 0.3333, 0.4244], ["C", 0.8333, 0.6667, 0.4244], ["C", 0.8333, 0.1667, 0.4244], ["Si", 1.0, 0.5, 0.3826], ["Si", 0.1667, 0.8333, 0.3826], ["Si", 0.0, 0.0, 0.3826], ["Si", 0.1667, 0.3333, 0.3826], ["Si", 0.3333, 0.6667, 0.3826], ["Si", 0.3333, 0.1667, 0.3826], ["Si", 0.5, 0.5, 0.3826], ["Si", 0.6667, 0.8333, 0.3826], ["Si", 0.5, 1.0, 0.3826], ["Si", 0.6667, 0.3333, 0.3826], ["Si", 0.8333, 0.6667, 0.3826], ["Si", 0.8333, 0.1667, 0.3826], ["C", 0.1667, 0.6667, 0.3686], ["C", 0.3333, 0.0, 0.3686], ["C", 0.1667, 0.1667, 0.3686], ["C", 0.3333, 0.5, 0.3686], ["C", 0.5, 0.8333, 0.3686], ["C", 0.5, 0.3333, 0.3686], ["C", 0.6667, 0.6667, 0.3686], ["C", 0.8333, 0.0, 0.3686], ["C", 0.6667, 0.1667, 0.3686], ["C", 0.8333, 0.5, 0.3686], ["C", 0.0, 0.8333, 0.3686], ["C", 0.0, 0.3333, 0.3686], ["H", 0.1667, 0.6667, 0.345], ["H", 0.3333, 0.0, 0.345], ["H", 0.1667, 0.1667, 0.345], ["H", 0.3333, 0.5, 0.345], ["H", 0.5, 0.8333, 0.345], ["H", 0.5, 0.3333, 0.345], ["H", 0.6667, 0.6667, 0.345], ["H", 0.8333, 0.0, 0.345], ["H", 0.6667, 0.1667, 0.345], ["H", 0.8333, 0.5, 0.345], ["H", 0.0, 0.8333, 0.345], ["H", 0.0, 0.3333, 0.345], ["Si", 0.0002, 0.5025, 0.9984], ["Si", 0.1648, 0.8371, 0.0012], ["Si", 0.9998, 0.0025, 0.0015], ["Si", 0.1625, 0.3324, 0.0004], ["Si", 0.331, 0.6668, 0.0008], ["Si", 0.3321, 0.1718, 0.9999], ["Si", 0.5003, 0.506, 0.9993], ["Si", 0.6658, 0.8393, 0.9998], ["Si", 0.495, 0.001, 0.9998], ["Si", 0.6667, 0.3377, 0.9984], ["Si", 0.8321, 0.67, 0.9985], ["Si", 0.8311, 0.1708, 0.9994], ["C", 0.165, 0.6692, 0.0136], ["C", 0.331, 0.0033, 0.0141], ["C", 0.1653, 0.1684, 0.0145], ["C", 0.3314, 0.4999, 0.0137], ["C", 0.4979, 0.8356, 0.0137], ["C", 0.5012, 0.3385, 0.013], ["C", 0.6676, 0.6713, 0.0132], ["C", 0.8331, 0.0043, 0.0137], ["C", 0.6633, 0.1691, 0.0128], ["C", 0.8331, 0.5036, 0.0123], ["C", 0.9969, 0.8337, 0.0138], ["C", 0.9982, 0.3364, 0.0137], ["Si", 0.1662, 0.6668, 0.0555], ["Si", 0.3331, 0.0006, 0.0557], ["Si", 0.1665, 0.1671, 0.0559], ["Si", 0.3331, 0.4997, 0.0555], ["Si", 0.4998, 0.8339, 0.0555], ["Si", 0.5006, 0.3344, 0.0551], ["Si", 0.6671, 0.6672, 0.0552], ["Si", 0.8333, 0.0009, 0.0555], ["Si", 0.666, 0.1673, 0.055], ["Si", 0.8331, 0.5005, 0.0548], ["Si", 0.999, 0.8328, 0.0558], ["Si", 0.9996, 0.334, 0.0553], ["C", 0.1667, 0.5, 0.0693], ["C", 0.3333, 0.8333, 0.0693], ["C", 0.1667, 1.0, 0.0693], ["C", 0.3333, 0.3333, 0.0693], ["C", 0.5, 0.6667, 0.0693], ["C", 0.5, 0.1667, 0.0693], ["C", 0.6667, 0.5, 0.0693], ["C", 0.8333, 0.8333, 0.0693], ["C", 0.6667, 1.0, 0.0693], ["C", 0.8333, 0.3333, 0.0693], ["C", 0.0, 0.6667, 0.0693], ["C", 0.0, 0.1667, 0.0693], ["Si", 0.1667, 0.5, 0.1111], ["Si", 0.3333, 0.8333, 0.1111], ["Si", 0.1667, 1.0, 0.1111], ["Si", 0.3333, 0.3333, 0.1111], ["Si", 0.5, 0.6667, 0.1111], ["Si", 0.5, 0.1667, 0.1111], ["Si", 0.6667, 0.5, 0.1111], ["Si", 0.8333, 0.8333, 0.1111], ["Si", 0.6667, 1.0, 0.1111], ["Si", 0.8333, 0.3333, 0.1111], ["Si", 0.0, 0.6667, 0.1111], ["Si", 0.0, 0.1667, 0.1111], ["C", 0.1667, 0.6667, 0.1251], ["C", 0.3333, 0.0, 0.1251], ["C", 0.1667, 0.1667, 0.1251], ["C", 0.3333, 0.5, 0.1251], ["C", 0.5, 0.8333, 0.1251], ["C", 0.5, 0.3333, 0.1251], ["C", 0.6667, 0.6667, 0.1251], ["C", 0.8333, 0.0, 0.1251], ["C", 0.6667, 0.1667, 0.1251], ["C", 0.8333, 0.5, 0.1251], ["C", 0.0, 0.8333, 0.1251], ["C", 0.0, 0.3333, 0.1251], ["Si", 0.1667, 0.6667, 0.1667], ["Si", 0.3333, 0.0, 0.1667], ["Si", 0.1667, 0.1667, 0.1667], ["Si", 0.3333, 0.5, 0.1667], ["Si", 0.5, 0.8333, 0.1667], ["Si", 0.5, 0.3333, 0.1667], ["Si", 0.6667, 0.6667, 0.1667], ["Si", 0.8333, 0.0, 0.1667], ["Si", 0.6667, 0.1667, 0.1667], ["Si", 0.8333, 0.5, 0.1667], ["Si", 0.0, 0.8333, 0.1667], ["Si", 0.0, 0.3333, 0.1667], ["C", 1.0, 0.5, 0.1805], ["C", 0.1667, 0.8333, 0.1805], ["C", 0.0, 0.0, 0.1805], ["C", 0.1667, 0.3333, 0.1805], ["C", 0.3333, 0.6667, 0.1805], ["C", 0.3333, 0.1667, 0.1805], ["C", 0.5, 0.5, 0.1805], ["C", 0.6667, 0.8333, 0.1805], ["C", 0.5, 1.0, 0.1805], ["C", 0.6667, 0.3333, 0.1805], ["C", 0.8333, 0.6667, 0.1805], ["C", 0.8333, 0.1667, 0.1805], ["Si", 1.0, 0.5, 0.2223], ["Si", 0.1667, 0.8333, 0.2223], ["Si", 0.0, 0.0, 0.2223], ["Si", 0.1667, 0.3333, 0.2223], ["Si", 0.3333, 0.6667, 0.2223], ["Si", 0.3333, 0.1667, 0.2223], ["Si", 0.5, 0.5, 0.2223], ["Si", 0.6667, 0.8333, 0.2223], ["Si", 0.5, 1.0, 0.2223], ["Si", 0.6667, 0.3333, 0.2223], ["Si", 0.8333, 0.6667, 0.2223], ["Si", 0.8333, 0.1667, 0.2223], ["C", 0.1667, 0.6667, 0.2362], ["C", 0.3333, 0.0, 0.2362], ["C", 0.1667, 0.1667, 0.2362], ["C", 0.3333, 0.5, 0.2362], ["C", 0.5, 0.8333, 0.2362], ["C", 0.5, 0.3333, 0.2362], ["C", 0.6667, 0.6667, 0.2362], ["C", 0.8333, 0.0, 0.2362], ["C", 0.6667, 0.1667, 0.2362], ["C", 0.8333, 0.5, 0.2362], ["C", 0.0, 0.8333, 0.2362], ["C", 0.0, 0.3333, 0.2362], ["H", 0.1667, 0.6667, 0.2598], ["H", 0.3333, 0.0, 0.2598], ["H", 0.1667, 0.1667, 0.2598], ["H", 0.3333, 0.5, 0.2598], ["H", 0.5, 0.8333, 0.2598], ["H", 0.5, 0.3333, 0.2598], ["H", 0.6667, 0.6667, 0.2598], ["H", 0.8333, 0.0, 0.2598], ["H", 0.6667, 0.1667, 0.2598], ["H", 0.8333, 0.5, 0.2598], ["H", 0.0, 0.8333, 0.2598], ["H", 0.0, 0.3333, 0.2598], ["O", 0.999, 0.5045, 0.9623], ["O", 0.1692, 0.9315, 0.7005], ["O", 0.6668, 0.8456, 0.9639], ["O", 0.8276, 0.062, 0.7549], ["O", 0.9777, 0.6194, 0.8254], ["O", 0.0292, 0.9467, 0.758], ["O", 0.3235, 0.6598, 0.9647], ["Y", 0.1395, 0.5702, 0.7958], ["Ta", 0.5086, 0.6286, 0.81], ["O", 0.6574, 0.3286, 0.6424], ["Y", 0.2638, 0.0254, 0.8644], ["Y", 0.6129, 0.0384, 0.7346], ["Y", 0.206, 0.2603, 0.8183], ["O", 0.0078, 0.9989, 0.9647], ["O", 0.7607, 0.2795, 0.7245], ["O", 0.8405, 0.2048, 0.8367], ["O", 0.8562, 0.9583, 0.8136], ["O", 0.2364, 0.321, 0.7393], ["O", 0.4476, 0.2471, 0.6939], ["O", 0.0143, 0.5012, 0.6423], ["O", 0.8016, 0.6111, 0.7502], ["Y", 0.2406, 0.8, 0.7329], ["O", 0.633, 0.0603, 0.7889], ["Y", 0.0143, 0.2757, 0.7371], ["O", 0.3344, 0.1782, 0.9644], ["O", 0.3989, 0.7179, 0.8188], ["O", 0.4254, 0.9163, 0.7017], ["Y", 0.6718, 0.7068, 0.9337], ["Y", 0.5161, 0.8051, 0.677], ["O", 0.1884, 0.7975, 0.7861], ["Y", 0.2203, 0.1095, 0.7302], ["O", 0.2252, 0.0566, 0.8151], ["O", 0.8393, 0.8426, 0.6922], ["O", 0.8327, 0.1743, 0.9636], ["O", 0.071, 0.17, 0.8577], ["O", 0.1795, 0.3523, 0.6417], ["O", 0.0157, 0.7125, 0.9141], ["Y", 0.8552, 0.4837, 0.9287], ["O", 0.6867, 0.854, 0.6424], ["Ta", 0.8625, 0.497, 0.7319], ["Ta", 0.9862, 0.6654, 0.8649], ["O", 0.1639, 0.8352, 0.6419], ["O", 0.9952, 0.9948, 0.6413], ["O", 0.6413, 0.9111, 0.8658], ["O", 0.6313, 0.7115, 0.7792], ["O", 0.6257, 0.3109, 0.8952], ["O", 0.5049, 0.5245, 0.9631], ["O", 0.153, 0.4404, 0.8388], ["Y", 0.9787, 0.7519, 0.6747], ["O", 0.5056, 0.4898, 0.6417], ["O", 0.1932, 0.7785, 0.8693], ["Y", 0.4078, 0.5574, 0.7369], ["O", 0.6709, 0.3424, 0.9613], ["O", 0.5039, 0.5001, 0.9058], ["O", 0.7321, 0.0499, 0.69], ["Y", 0.4088, 0.7926, 0.8652], ["O", 0.404, 0.2852, 0.8574], ["Ta", 0.8295, 0.1056, 0.7981], ["Y", 0.4842, 0.1724, 0.9353], ["O", 0.502, 0.9855, 0.6423], ["O", 1.0, 0.8527, 0.855], ["O", 0.8583, 0.1588, 0.8932], ["O", 0.5512, 0.545, 0.7015], ["Y", 0.3209, 0.8163, 0.9337], ["O", 0.4472, 0.015, 0.8443], ["O", 0.1279, 0.3538, 0.9044], ["Y", 0.6513, 0.1231, 0.8709], ["O", 0.8363, 0.679, 0.9604], ["O", 0.1565, 0.8432, 0.9643], ["O", 0.3824, 0.6857, 0.9073], ["O", 0.2761, 0.6338, 0.7569], ["O", 0.885, 0.8976, 0.9136], ["Y", 0.9735, 0.1579, 0.9348], ["O", 0.5846, 0.5809, 0.8431], ["O", 0.3744, 0.455, 0.7942], ["O", 0.3236, 0.66, 0.641], ["Ta", 0.5698, 0.4242, 0.6756], ["O", 0.029, 0.641, 0.7119], ["Y", 0.7943, 0.2832, 0.6735], ["Ta", 0.0397, 0.8799, 0.9343], ["O", 0.8254, 0.6551, 0.6404], ["O", 0.0265, 0.2573, 0.7901], ["Ta", 0.5707, 0.4416, 0.8748], ["O", 0.5819, 0.8068, 0.7261], ["Y", 0.7921, 0.8277, 0.7407], ["Y", 0.3135, 0.4886, 0.934], ["O", 0.4498, 0.9986, 0.9023], ["O", 0.9703, 0.4595, 0.7607], ["Ta", 0.022, 0.3263, 0.869], ["O", 0.1951, 0.0169, 0.9129], ["O", 0.3094, 0.5903, 0.6948], ["O", 0.4763, 0.9962, 0.9635], ["O", 0.8624, 0.1659, 0.6414], ["Ta", 0.8812, 0.0172, 0.6723], ["Y", 0.3477, 0.0245, 0.6683], ["Y", 0.0259, 0.8542, 0.8003], ["O", 0.0225, 0.1254, 0.7002], ["Ta", 0.1696, 0.4904, 0.6655], ["O", 0.1546, 0.3218, 0.9642], ["Y", 0.3961, 0.9932, 0.7969], ["Y", 0.8649, 0.9637, 0.8649], ["O", 0.3832, 0.0381, 0.7508], ["O", 0.0194, 0.3826, 0.6929], ["O", 0.9582, 0.4676, 0.8812], ["O", 0.7822, 0.5871, 0.8812], ["O", 0.3364, 0.1766, 0.6395], ["O", 0.7652, 0.4788, 0.691]]}, "structure_after_r2scan": {"lattice_angstrom": [[9.228, 5.328, 0.0], [-9.228, 5.328, 0.0], [0.0, 0.0, 45.307]], "sites_fractional": [["Si", 0.0024, 0.5018, 0.6044], ["Si", 0.1678, 0.8334, 0.6055], ["Si", 0.0007, 0.9974, 0.6045], ["Si", 0.1691, 0.3329, 0.6044], ["Si", 0.3332, 0.6655, 0.6046], ["Si", 0.334, 0.1673, 0.6048], ["Si", 0.5023, 0.4972, 0.6052], ["Si", 0.6711, 0.8342, 0.6061], ["Si", 0.5026, 0.9978, 0.6062], ["Si", 0.6675, 0.3319, 0.6042], ["Si", 0.8294, 0.6618, 0.6055], ["Si", 0.8386, 0.1639, 0.6052], ["C", 0.1681, 0.6673, 0.591], ["C", 0.3356, 0.9992, 0.5916], ["C", 0.166, 0.1659, 0.5912], ["C", 0.3355, 0.4991, 0.5915], ["C", 0.502, 0.8315, 0.5921], ["C", 0.5016, 0.3325, 0.5905], ["C", 0.6663, 0.6662, 0.5915], ["C", 0.8353, 0.9984, 0.5908], ["C", 0.67, 0.1647, 0.5921], ["C", 0.835, 0.4988, 0.591], ["C", 0.9994, 0.8303, 0.5917], ["C", 0.0022, 0.3339, 0.5915], ["Si", 0.1668, 0.6671, 0.5493], ["Si", 0.3339, 0.9997, 0.5498], ["Si", 0.1662, 0.1665, 0.5494], ["Si", 0.334, 0.4998, 0.5495], ["Si", 0.5003, 0.8329, 0.5498], ["Si", 0.5003, 0.3332, 0.5493], ["Si", 0.6665, 0.6667, 0.5497], ["Si", 0.8333, 0.9994, 0.5493], ["Si", 0.667, 0.166, 0.5498], ["Si", 0.8338, 0.4999, 0.5494], ["Si", 0.9997, 0.8326, 0.5497], ["Si", 0.0001, 0.3333, 0.5494], ["C", 0.1667, 0.5, 0.5355], ["C", 0.3333, 0.8333, 0.5355], ["C", 0.1667, 1.0, 0.5355], ["C", 0.3333, 0.3333, 0.5355], ["C", 0.5, 0.6667, 0.5355], ["C", 0.5, 0.1667, 0.5355], ["C", 0.6667, 0.5, 0.5355], ["C", 0.8333, 0.8333, 0.5355], ["C", 0.6667, 1.0, 0.5355], ["C", 0.8333, 0.3333, 0.5355], ["C", 0.0, 0.6667, 0.5355], ["C", 0.0, 0.1667, 0.5355], ["Si", 0.1667, 0.5, 0.4937], ["Si", 0.3333, 0.8333, 0.4937], ["Si", 0.1667, 1.0, 0.4937], ["Si", 0.3333, 0.3333, 0.4937], ["Si", 0.5, 0.6667, 0.4937], ["Si", 0.5, 0.1667, 0.4937], ["Si", 0.6667, 0.5, 0.4937], ["Si", 0.8333, 0.8333, 0.4937], ["Si", 0.6667, 1.0, 0.4937], ["Si", 0.8333, 0.3333, 0.4937], ["Si", 0.0, 0.6667, 0.4937], ["Si", 0.0, 0.1667, 0.4937], ["C", 0.1667, 0.6667, 0.4798], ["C", 0.3333, 0.0, 0.4798], ["C", 0.1667, 0.1667, 0.4798], ["C", 0.3333, 0.5, 0.4798], ["C", 0.5, 0.8333, 0.4798], ["C", 0.5, 0.3333, 0.4798], ["C", 0.6667, 0.6667, 0.4798], ["C", 0.8333, 0.0, 0.4798], ["C", 0.6667, 0.1667, 0.4798], ["C", 0.8333, 0.5, 0.4798], ["C", 0.0, 0.8333, 0.4798], ["C", 0.0, 0.3333, 0.4798], ["Si", 0.1667, 0.6667, 0.4381], ["Si", 0.3333, 0.0, 0.4381], ["Si", 0.1667, 0.1667, 0.4381], ["Si", 0.3333, 0.5, 0.4381], ["Si", 0.5, 0.8333, 0.4381], ["Si", 0.5, 0.3333, 0.4381], ["Si", 0.6667, 0.6667, 0.4381], ["Si", 0.8333, 0.0, 0.4381], ["Si", 0.6667, 0.1667, 0.4381], ["Si", 0.8333, 0.5, 0.4381], ["Si", 0.0, 0.8333, 0.4381], ["Si", 0.0, 0.3333, 0.4381], ["C", 1.0, 0.5, 0.4244], ["C", 0.1667, 0.8333, 0.4244], ["C", 0.0, 0.0, 0.4244], ["C", 0.1667, 0.3333, 0.4244], ["C", 0.3333, 0.6667, 0.4244], ["C", 0.3333, 0.1667, 0.4244], ["C", 0.5, 0.5, 0.4244], ["C", 0.6667, 0.8333, 0.4244], ["C", 0.5, 1.0, 0.4244], ["C", 0.6667, 0.3333, 0.4244], ["C", 0.8333, 0.6667, 0.4244], ["C", 0.8333, 0.1667, 0.4244], ["Si", 1.0, 0.5, 0.3826], ["Si", 0.1667, 0.8333, 0.3826], ["Si", 0.0, 0.0, 0.3826], ["Si", 0.1667, 0.3333, 0.3826], ["Si", 0.3333, 0.6667, 0.3826], ["Si", 0.3333, 0.1667, 0.3826], ["Si", 0.5, 0.5, 0.3826], ["Si", 0.6667, 0.8333, 0.3826], ["Si", 0.5, 1.0, 0.3826], ["Si", 0.6667, 0.3333, 0.3826], ["Si", 0.8333, 0.6667, 0.3826], ["Si", 0.8333, 0.1667, 0.3826], ["C", 0.1667, 0.6667, 0.3686], ["C", 0.3333, 0.0, 0.3686], ["C", 0.1667, 0.1667, 0.3686], ["C", 0.3333, 0.5, 0.3686], ["C", 0.5, 0.8333, 0.3686], ["C", 0.5, 0.3333, 0.3686], ["C", 0.6667, 0.6667, 0.3686], ["C", 0.8333, 0.0, 0.3686], ["C", 0.6667, 0.1667, 0.3686], ["C", 0.8333, 0.5, 0.3686], ["C", 0.0, 0.8333, 0.3686], ["C", 0.0, 0.3333, 0.3686], ["H", 0.1667, 0.6667, 0.345], ["H", 0.3333, 0.0, 0.345], ["H", 0.1667, 0.1667, 0.345], ["H", 0.3333, 0.5, 0.345], ["H", 0.5, 0.8333, 0.345], ["H", 0.5, 0.3333, 0.345], ["H", 0.6667, 0.6667, 0.345], ["H", 0.8333, 0.0, 0.345], ["H", 0.6667, 0.1667, 0.345], ["H", 0.8333, 0.5, 0.345], ["H", 0.0, 0.8333, 0.345], ["H", 0.0, 0.3333, 0.345], ["Si", 0.0004, 0.5004, 0.9986], ["Si", 0.1649, 0.8352, 0.0013], ["Si", 0.9997, 0.9997, 0.0014], ["Si", 0.1611, 0.3295, 0.0004], ["Si", 0.3306, 0.6643, 0.0007], ["Si", 0.3317, 0.1698, 0.9999], ["Si", 0.4993, 0.5029, 0.9994], ["Si", 0.6656, 0.8369, 0.9995], ["Si", 0.4944, 0.9978, 0.9996], ["Si", 0.6661, 0.3352, 0.9988], ["Si", 0.8321, 0.6675, 0.9987], ["Si", 0.8306, 0.1687, 0.9992], ["C", 0.1653, 0.6677, 0.0136], ["C", 0.3311, 0.0017, 0.0141], ["C", 0.1648, 0.1662, 0.0144], ["C", 0.3305, 0.4975, 0.0137], ["C", 0.4979, 0.8332, 0.0135], ["C", 0.5006, 0.3364, 0.0132], ["C", 0.6671, 0.6691, 0.013], ["C", 0.833, 0.0022, 0.0134], ["C", 0.6628, 0.1664, 0.0128], ["C", 0.833, 0.5015, 0.0124], ["C", 0.9968, 0.8317, 0.0139], ["C", 0.9975, 0.3342, 0.0138], ["Si", 0.1662, 0.6666, 0.0555], ["Si", 0.3331, 0.0004, 0.0556], ["Si", 0.1664, 0.1666, 0.0558], ["Si", 0.3328, 0.4992, 0.0554], ["Si", 0.4997, 0.8334, 0.0554], ["Si", 0.5004, 0.334, 0.0551], ["Si", 0.667, 0.6669, 0.0551], ["Si", 0.8332, 0.0006, 0.0553], ["Si", 0.6658, 0.1666, 0.055], ["Si", 0.8331, 0.5003, 0.0549], ["Si", 0.9989, 0.8325, 0.0558], ["Si", 0.9994, 0.3335, 0.0553], ["C", 0.1667, 0.5, 0.0693], ["C", 0.3333, 0.8333, 0.0693], ["C", 0.1667, 1.0, 0.0693], ["C", 0.3333, 0.3333, 0.0693], ["C", 0.5, 0.6667, 0.0693], ["C", 0.5, 0.1667, 0.0693], ["C", 0.6667, 0.5, 0.0693], ["C", 0.8333, 0.8333, 0.0693], ["C", 0.6667, 1.0, 0.0693], ["C", 0.8333, 0.3333, 0.0693], ["C", 0.0, 0.6667, 0.0693], ["C", 0.0, 0.1667, 0.0693], ["Si", 0.1667, 0.5, 0.1111], ["Si", 0.3333, 0.8333, 0.1111], ["Si", 0.1667, 1.0, 0.1111], ["Si", 0.3333, 0.3333, 0.1111], ["Si", 0.5, 0.6667, 0.1111], ["Si", 0.5, 0.1667, 0.1111], ["Si", 0.6667, 0.5, 0.1111], ["Si", 0.8333, 0.8333, 0.1111], ["Si", 0.6667, 1.0, 0.1111], ["Si", 0.8333, 0.3333, 0.1111], ["Si", 0.0, 0.6667, 0.1111], ["Si", 0.0, 0.1667, 0.1111], ["C", 0.1667, 0.6667, 0.1251], ["C", 0.3333, 0.0, 0.1251], ["C", 0.1667, 0.1667, 0.1251], ["C", 0.3333, 0.5, 0.1251], ["C", 0.5, 0.8333, 0.1251], ["C", 0.5, 0.3333, 0.1251], ["C", 0.6667, 0.6667, 0.1251], ["C", 0.8333, 0.0, 0.1251], ["C", 0.6667, 0.1667, 0.1251], ["C", 0.8333, 0.5, 0.1251], ["C", 0.0, 0.8333, 0.1251], ["C", 0.0, 0.3333, 0.1251], ["Si", 0.1667, 0.6667, 0.1667], ["Si", 0.3333, 0.0, 0.1667], ["Si", 0.1667, 0.1667, 0.1667], ["Si", 0.3333, 0.5, 0.1667], ["Si", 0.5, 0.8333, 0.1667], ["Si", 0.5, 0.3333, 0.1667], ["Si", 0.6667, 0.6667, 0.1667], ["Si", 0.8333, 0.0, 0.1667], ["Si", 0.6667, 0.1667, 0.1667], ["Si", 0.8333, 0.5, 0.1667], ["Si", 0.0, 0.8333, 0.1667], ["Si", 0.0, 0.3333, 0.1667], ["C", 1.0, 0.5, 0.1805], ["C", 0.1667, 0.8333, 0.1805], ["C", 0.0, 0.0, 0.1805], ["C", 0.1667, 0.3333, 0.1805], ["C", 0.3333, 0.6667, 0.1805], ["C", 0.3333, 0.1667, 0.1805], ["C", 0.5, 0.5, 0.1805], ["C", 0.6667, 0.8333, 0.1805], ["C", 0.5, 1.0, 0.1805], ["C", 0.6667, 0.3333, 0.1805], ["C", 0.8333, 0.6667, 0.1805], ["C", 0.8333, 0.1667, 0.1805], ["Si", 1.0, 0.5, 0.2223], ["Si", 0.1667, 0.8333, 0.2223], ["Si", 0.0, 0.0, 0.2223], ["Si", 0.1667, 0.3333, 0.2223], ["Si", 0.3333, 0.6667, 0.2223], ["Si", 0.3333, 0.1667, 0.2223], ["Si", 0.5, 0.5, 0.2223], ["Si", 0.6667, 0.8333, 0.2223], ["Si", 0.5, 1.0, 0.2223], ["Si", 0.6667, 0.3333, 0.2223], ["Si", 0.8333, 0.6667, 0.2223], ["Si", 0.8333, 0.1667, 0.2223], ["C", 0.1667, 0.6667, 0.2362], ["C", 0.3333, 0.0, 0.2362], ["C", 0.1667, 0.1667, 0.2362], ["C", 0.3333, 0.5, 0.2362], ["C", 0.5, 0.8333, 0.2362], ["C", 0.5, 0.3333, 0.2362], ["C", 0.6667, 0.6667, 0.2362], ["C", 0.8333, 0.0, 0.2362], ["C", 0.6667, 0.1667, 0.2362], ["C", 0.8333, 0.5, 0.2362], ["C", 0.0, 0.8333, 0.2362], ["C", 0.0, 0.3333, 0.2362], ["H", 0.1667, 0.6667, 0.2598], ["H", 0.3333, 0.0, 0.2598], ["H", 0.1667, 0.1667, 0.2598], ["H", 0.3333, 0.5, 0.2598], ["H", 0.5, 0.8333, 0.2598], ["H", 0.5, 0.3333, 0.2598], ["H", 0.6667, 0.6667, 0.2598], ["H", 0.8333, 0.0, 0.2598], ["H", 0.6667, 0.1667, 0.2598], ["H", 0.8333, 0.5, 0.2598], ["H", 0.0, 0.8333, 0.2598], ["H", 0.0, 0.3333, 0.2598], ["O", 0.0012, 0.5019, 0.9627], ["O", 0.1656, 0.9252, 0.7006], ["O", 0.6676, 0.8411, 0.9635], ["O", 0.8097, 0.0314, 0.7544], ["O", 0.9694, 0.6019, 0.8257], ["O", 0.0105, 0.9222, 0.7598], ["O", 0.3236, 0.6548, 0.9646], ["Y", 0.1418, 0.5605, 0.7959], ["Ta", 0.5058, 0.5818, 0.8094], ["O", 0.6696, 0.3352, 0.6404], ["Y", 0.2633, 0.0072, 0.8659], ["Y", 0.6062, 0.0214, 0.7343], ["Y", 0.17, 0.2264, 0.8155], ["O", 0.006, 0.9922, 0.9646], ["O", 0.7611, 0.2687, 0.7257], ["O", 0.8214, 0.1704, 0.8364], ["O", 0.8327, 0.9248, 0.8137], ["O", 0.2212, 0.3031, 0.7407], ["O", 0.5086, 0.2542, 0.6882], ["O", 0.0162, 0.5075, 0.6418], ["O", 0.8147, 0.5977, 0.7501], ["Y", 0.2428, 0.7894, 0.7335], ["O", 0.6161, 0.0406, 0.7873], ["Y", 0.9961, 0.2537, 0.7363], ["O", 0.3342, 0.1767, 0.9642], ["O", 0.397, 0.6662, 0.8211], ["O", 0.4205, 0.9075, 0.7019], ["Y", 0.6673, 0.6975, 0.9337], ["Y", 0.5067, 0.7954, 0.6759], ["O", 0.1874, 0.7863, 0.7874], ["Y", 0.1894, 0.0808, 0.733], ["O", 0.2121, 0.0372, 0.8163], ["O", 0.8366, 0.829, 0.6915], ["O", 0.8317, 0.1716, 0.9633], ["O", 0.0612, 0.149, 0.8578], ["O", 0.1722, 0.3484, 0.6417], ["O", 0.0253, 0.7038, 0.9145], ["Y", 0.8529, 0.4729, 0.9295], ["O", 0.684, 0.8489, 0.6426], ["Ta", 0.8744, 0.4873, 0.7304], ["Ta", 0.9843, 0.6493, 0.8655], ["O", 0.1656, 0.834, 0.6418], ["O", 0.9922, 0.9913, 0.6411], ["O", 0.6329, 0.8893, 0.8702], ["O", 0.6036, 0.6574, 0.7748], ["O", 0.6432, 0.3034, 0.8985], ["O", 0.503, 0.5189, 0.9631], ["O", 0.1335, 0.4109, 0.8367], ["Y", 0.9826, 0.7416, 0.674], ["O", 0.5059, 0.4884, 0.6415], ["O", 0.1902, 0.7592, 0.8682], ["Y", 0.4006, 0.5414, 0.7353], ["O", 0.6694, 0.3383, 0.9619], ["O", 0.5017, 0.4867, 0.9053], ["O", 0.7236, 0.0343, 0.6902], ["Y", 0.4029, 0.7676, 0.8638], ["O", 0.4215, 0.2532, 0.8622], ["Ta", 0.8056, 0.073, 0.7979], ["Y", 0.4836, 0.1663, 0.9362], ["O", 0.5047, 0.991, 0.6425], ["O", 0.9907, 0.832, 0.8552], ["O", 0.8543, 0.1457, 0.8934], ["O", 0.562, 0.5355, 0.7028], ["Y", 0.314, 0.8057, 0.9336], ["O", 0.4428, 0.9861, 0.8435], ["O", 0.1289, 0.3398, 0.9035], ["Y", 0.6401, 0.1019, 0.8725], ["O", 0.8377, 0.6756, 0.9604], ["O", 0.1566, 0.8389, 0.9644], ["O", 0.3717, 0.6716, 0.9071], ["O", 0.289, 0.632, 0.759], ["O", 0.8787, 0.8814, 0.9136], ["Y", 0.9709, 0.1476, 0.9355], ["O", 0.5999, 0.5474, 0.8415], ["O", 0.37, 0.4023, 0.7975], ["O", 0.3202, 0.6548, 0.6413], ["Ta", 0.6, 0.441, 0.6729], ["O", 0.0435, 0.6357, 0.7109], ["Y", 0.7678, 0.2578, 0.6737], ["Ta", 0.0332, 0.8663, 0.9345], ["O", 0.8144, 0.6453, 0.6411], ["O", 0.9982, 0.2256, 0.7887], ["Ta", 0.5788, 0.4247, 0.8766], ["O", 0.5724, 0.7903, 0.7246], ["Y", 0.774, 0.7975, 0.7394], ["Y", 0.3115, 0.4797, 0.9344], ["O", 0.4362, 0.9913, 0.9019], ["O", 0.987, 0.4533, 0.7588], ["Ta", 0.0153, 0.307, 0.8696], ["O", 0.1835, 0.0065, 0.9127], ["O", 0.3004, 0.5788, 0.695], ["O", 0.4746, 0.9897, 0.9633], ["O", 0.8548, 0.1593, 0.6417], ["Ta", 0.8733, 0.0028, 0.6719], ["Y", 0.3484, 0.0262, 0.6688], ["Y", 0.0129, 0.8264, 0.8019], ["O", 0.0126, 0.1088, 0.7007], ["Ta", 0.1574, 0.4827, 0.6653], ["O", 0.1507, 0.316, 0.9642], ["Y", 0.385, 0.9934, 0.7968], ["Y", 0.8564, 0.9451, 0.8653], ["O", 0.366, 0.0268, 0.7506], ["O", 0.0042, 0.3671, 0.692], ["O", 0.9569, 0.4522, 0.8805], ["O", 0.7869, 0.5753, 0.8847], ["O", 0.3284, 0.1705, 0.6399], ["O", 0.7912, 0.4857, 0.6895]]}, "definitions": "The barrier for holes is the channel's valence edge less the insulator's, and that for electrons is the insulator's conduction edge less the channel's. By our own rule, the glass's valence edge passes over one filled level for every 20 anions, which in oxides usually puts it 0.2 to 0.7 eV under the highest, and with nitrogen can put it further. Its conduction edge passes over up to as many empty levels that are spread over fewer than ten atoms.", "run_times": ["r²SCAN and HSE06 on the channel's crystal (8 atoms): 8 s on 16 vCPUs (Intel Xeon).", "melt, quench and vibrations of the glass with PET-MAD, 6 runs (101 atoms): 1,270 to 1,423 s each on 4 vCPUs (AMD EPYC).", "r²SCAN relaxation of the glass in the DFT code, 6 runs (101 atoms): 115 to 1,038 s each on 16 vCPUs (AMD EPYC, Intel Xeon).", "levels of the glass in the DFT code, once with HSE06 and twice with dielectric-dependent PBE0, 6 runs (101 atoms): 307 to 433 s each on 16 vCPUs (Intel Xeon).", "melt and quench of the insulator on the channel with PET-MAD, 10 runs (275 atoms): 508 to 1,639 s each on 16 vCPUs (AMD EPYC, Intel Xeon).", "r²SCAN relaxation of the stack in the DFT code, 10 runs (371 atoms): 217 to 518 s each on 16 vCPUs (Intel Xeon)."]}